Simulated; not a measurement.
{"formula": "ZrO2", "space_group": "P4_2/nmc", "property": "point defect", "of": {"defect": "C on O's site"}, "method": {"name": "HSE06 supercell at one k-point, with the atoms relaxed from where r²SCAN left them after a search in PBEsol, and corrected for its size, with r²SCAN's changes of energy in a larger supercell of 144 atoms", "program": "VASP 6.6.1, with our DFT code for the band gap and the permittivities, and pydefect 0.10.1 for the correction", "known_error": "Only two deep acceptors' levels were checked, which were 0.06 and 0.13 eV deeper than measured; those tests had no larger supercell and no relaxation in the hybrid."}, "notes": ["Charges from +4 to −2 were calculated, in a supercell of 60 atoms whose images lie 9.6 Å apart. There, at one mean-value k-point, away from Γ, VASP relaxed 33 defect structures with PBEsol, and then, with r²SCAN, the best at each charge that the defect held. A relaxation stops, often at its first step in the second functional, once it is predicted to gain under 4 meV more in the first or 8 meV in the second, and that gain is counted. One that runs out of steps may have up to 50 meV left. The size correction (after Kumagai and Oba) uses a static permittivity of 18 to 75 by axis.", "The remaining notes are on the crystal's structure and ground state.", "The gap in r²SCAN is typically 20 to 30% too narrow, by our tests."], "caution": "Some of these results are doubtful; see the notes after them.", "structure": {"origin_choice": 2, "cell": {"a": 3.601, "c": 5.228}, "sites": [["Zr", "2a", 0.75, 0.25, 0.75], ["O", "4d", 0.25, 0.25, 0.0532]], "relaxed_in": "r²SCAN", "starting_structure": "a calculated one from the Materials Project"}, "values": {"host_band_gap_eV": 5.72, "stable_charges": null, "transition_levels": [{"charges": "+4/+1", "above_valence_band_eV": null, "below_conduction_band_eV": null}, {"charges": "+1/-2", "above_valence_band_eV": null, "below_conduction_band_eV": null}]}, "ground_state": {"method": "r²SCAN", "program": "our DFT code", "energy_above_hull_meV_per_atom": 27, "magnetic_order": "none"}, "notes_on_the_results": {"notes": ["VASP then relaxed the perfect cell and seven of the defect's structures in HSE06, on the same lattice. The perfect cell's atoms hardly moved. The valence-band top is the perfect cell's highest level, moved by r²SCAN's step from its k-point to the true top. The gap of 5.72 eV is HSE06's by our DFT code on r²SCAN's structure, plus the 0.01 eV by which relaxing widened it at the cell's k-point.", "The study in r²SCAN has these doubts. The closed shell at a charge of +2 came out unstable beside a stable open one, from whose structure it wasn't started. So a lower form or spin of it may have been missed, and its energy and levels aren't settled. The closed shell at a charge of 0 came out unstable beside a stable open one, from whose structure it wasn't started. So a lower form or spin of it may have been missed, and its energy and levels aren't settled. That charge may be the lowest in mid-gap, so the energy there isn't settled. The hybrid started only from its structures, so a level beside a charge of +2 and 0 isn't settled here either.", "With r²SCAN, VASP also relaxed the states that are stable or nearly so in a larger supercell, of 144 atoms whose images lie 12.7 Å apart, and corrected them likewise. That changed their energies by −0.02 eV at +4, −0.10 eV at +3, −0.11 eV at +2, −0.16 eV at +1, −0.13 eV at 0, 0.00 eV at −1 and −0.06 eV at −2. HSE06 wasn't run in that cell, and its energies at those charges are given the same changes.", "As the Fermi level rises through the gap, the defect's charge seems to go from +4 to +1, then −2. (+4/+1) isn't settled, and came out 3.32 eV above the valence-band top and 2.39 eV below the conduction-band bottom. It takes more than one electron at once (negative U), and there the charge +3 lies 0.09 eV higher and +2 lies 0.29 eV higher. (+1/−2) isn't settled, and came out 3.34 eV above the valence-band top and 2.38 eV below the conduction-band bottom. It takes more than one electron at once (negative U), and there the charge 0 lies 0.02 eV higher and −1 lies 0.72 eV higher.", "Counting from the valence-band top, the study from r²SCAN's energies, in HSE06's gap of 5.71 eV on r²SCAN's structure, has (+4/+1) at 3.23 eV; (+1/−2) at 3.29 eV. Not all of that study's levels are settled.", "At a charge of −2, it has 4 Zr at 2.06 to 2.18 Å, where O had 4 Zr at 2.07 to 2.40 Å. At a charge of +1, with one unpaired electron and 44% of the atoms' spin on one C, it has 1 O at 1.37 Å and 4 Zr at 2.22 to 2.43 Å, where O had 4 Zr at 2.07 to 2.40 Å, and one O atom has moved 1.0 Å towards the defect's site. At a charge of +4, it has 2 O at 1.31 Å and 2 Zr at 2.46 to 2.60 Å, where O had 4 Zr at 2.07 to 2.40 Å, and lies 0.4 Å off the site, and 2 O atoms have moved 1.0 to 1.1 Å towards the defect's site.", "At a charge of +2 it can rearrange, but the best such structure that was found misses being stable by 0.29 eV where it comes nearest: it has 2 O at 1.45 Å and 1 Zr at 2.19 Å, where O had 4 Zr at 2.07 to 2.40 Å, and lies 0.5 Å off the site, and 2 O atoms have moved 0.7 to 1.0 Å towards the defect's site.", "The defect's own relaxation in HSE06 gained 0.03 eV at +4, 0.01 eV at +3, 0.01 eV at +2, 0.01 eV at +1, 0.01 eV at 0, 0.01 eV at −1 and 0.01 eV at −2.", "The following capture's numbers are only for information, and aren't settled, since one of its two states isn't counted as stable. At a charge of +1 the defect can capture a hole from the valence-band top, which frees 3.03 eV. The atoms then move, by 7.3 amu^½ Å in mass-weighted distance, and give 1.74 eV to phonons, so the emission peaks at 1.29 eV. Of that relaxation, 0.47 eV is the correction for the cell's size, mostly for the ions' polarisation beyond it. The motion and its forces are only those within the cell. By the forces that set off that motion, the phonons' mean energy is 64 meV, and so the Huang–Rhys factor is 27. That makes the band 0.79 eV wide at half its height in the cold, and 0.86 eV at 300 K. The two states' parabolas cross 0.24 eV up, which is the classical barrier to capture without light. Any error in HSE06's gap passes into these energies. This capture is at the level (+2/+1), 3.03 eV above the valence-band top and 2.68 eV below the conduction-band bottom. That isn't among the levels above, since the state at a charge of +2 misses being stable by 0.29 eV where it comes nearest. In that state, it has 2 O at 1.45 Å and 1 Zr at 2.19 Å, where O had 4 Zr at 2.07 to 2.40 Å, and lies 0.5 Å off the site, and 2 O atoms have moved 0.7 to 1.0 Å towards the defect's site.", "No charge more positive than +4 was calculated, though it may reach one, so a level may be missing. Only the nearest neighbours are listed, so longer bonds may be left out.", "HSE06 often makes so wide a gap too narrow, by a few tenths of an eV or, in the widest, by over 2 eV, so levels may lie further from one edge or both than is given, and one just inside the true gap may be missed.", "The remaining notes are on the crystal's structure and ground state.", "The crystal lies 27 meV per atom above another structure of this formula, a measured one (COD 2300296) in space group P2_1/c."]}, "run_times": {"this_property": ["Our DFT code, r²SCAN single point (6 atoms, 150 k-points): 6 s on 4 vCPUs (Intel Xeon).", "Our DFT code, HSE06 single point with band energies (6 atoms, 72 k-points, bands at 4 k-points): 11 s on 16 vCPUs (AMD EPYC).", "Our DFT code, r²SCAN single point with band energies (6 atoms, 256 k-points, bands at 4 k-points): 9 s on 4 vCPUs (Intel Xeon).", "Our DFT code, r²SCAN DFPT Γ-point phonons, permittivity and Born charges with their ground state (6 atoms, 150 k-points, further k-points of its own for the field's response): 19 s on 4 vCPUs (AMD EPYC).", "pydefect, finite-size charge corrections, 47 runs: 2 to 4 s each on 4 vCPUs, summing to 2.0 min.", "Its runs, timed or not, include those on the perfect crystal, and the semilocal search for the defect's structures."]}}